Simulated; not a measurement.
{"material": "amorphous Zr₆₇Cu₂₈Al₅", "nominal_atomic_percent": {"Al": 5.0, "Cu": 28.0, "Zr": 67.0}, "how_its_cells_were_made": "The learned potential PET-MAD-S 1.6 cooled 6 melts of about 100 atoms (starting temperature 2000 to 2400 K) at 23 to 27 K/ps, with its pressure corrected to DFT's, to 45% of their starting temperature, and then to 300 K in a few ps. VASP, in r²SCAN at one k-point, without spin, then relaxed each glass's atoms and volume at 0 K. So fast a quench leaves more disorder than a real glass has, and the composition may really crystallise or unmix.", "cell": "Number 5 of 6. One cell's values scatter about the glass's.", "atoms_in_the_cell": {"Al": 5, "Cu": 27, "Zr": 65}, "structure": {"method": "A learned potential's quench, relaxed in r²SCAN by VASP.", "cubic_cell_side_angstrom": 12.379, "positions_angstrom": {"Al": [[8.14, 12.2, 11.47], [3.64, 0.54, 8.63], [4.15, 0.61, 0.97], [0.22, 7.78, 2.78], [10.42, 3.27, 4.6]], "Cu": [[11.84, 6.15, 1.1], [6.59, 0.3, 1.72], [6.9, 3.87, 7.66], [0.71, 8.42, 6.85], [2.39, 3.37, 5.25], [5.73, 6.57, 4.42], [11.14, 5.17, 11.15], [7.95, 7.48, 5.02], [8.08, 10.63, 2.46], [3.06, 4.72, 11.34], [9.29, 11.62, 6.67], [4.02, 3.4, 0.94], [0.31, 2.09, 4.58], [8.69, 10.01, 0.17], [10.62, 4.06, 2.15], [10.32, 8.01, 1.92], [2.65, 5.21, 9.03], [12.21, 1.69, 11.34], [6.81, 8.45, 9.02], [1.92, 5.65, 6.47], [12.28, 9.17, 4.68], [6.64, 10.23, 10.75], [2.16, 10.7, 8.07], [9.12, 0.13, 1.33], [12.18, 6.65, 5.42], [0.88, 3.84, 10.22], [12.31, 4.14, 6.19]], "Zr": [[11.08, 11.43, 11.54], [4.93, 11.47, 6.28], [0.58, 3.73, 0.55], [4.76, 7.6, 2.13], [8.48, 2.33, 2.74], [7.73, 7.81, 2.26], [7.24, 12.18, 4.42], [5.01, 3.15, 9.52], [8.4, 1.9, 6.38], [7.23, 4.42, 4.89], [2.39, 6.24, 1.36], [11.55, 1.67, 6.92], [2.6, 9.91, 5.5], [11.0, 10.57, 1.94], [5.76, 9.49, 4.09], [2.66, 9.68, 2.07], [3.93, 8.27, 11.55], [4.47, 4.94, 6.79], [11.54, 1.5, 2.11], [5.08, 6.32, 9.51], [6.82, 12.21, 8.27], [9.1, 9.88, 9.58], [10.07, 0.26, 9.07], [5.35, 0.22, 10.85], [0.61, 4.74, 3.61], [7.52, 9.76, 6.71], [4.83, 7.88, 6.55], [7.32, 6.53, 7.33], [9.55, 6.8, 9.39], [10.02, 6.18, 3.85], [2.08, 0.54, 6.1], [6.59, 2.43, 0.02], [1.05, 6.53, 11.02], [11.9, 10.94, 6.89], [10.83, 3.31, 9.35], [12.38, 9.26, 9.5], [2.28, 2.07, 2.7], [4.98, 2.09, 6.44], [0.74, 0.43, 9.21], [4.71, 10.03, 8.97], [9.72, 2.39, 12.06], [7.35, 7.69, 11.56], [10.27, 0.27, 4.4], [0.75, 9.1, 0.15], [2.56, 7.86, 8.52], [3.97, 4.7, 3.48], [7.91, 2.03, 9.58], [7.79, 4.67, 10.23], [3.92, 11.96, 3.59], [5.82, 10.28, 0.93], [5.38, 5.54, 12.29], [5.43, 2.21, 3.32], [9.58, 9.53, 4.4], [2.08, 2.99, 7.9], [0.74, 11.66, 3.71], [6.85, 4.7, 2.06], [2.75, 11.0, 11.04], [10.55, 8.12, 11.71], [9.2, 5.5, 0.47], [12.33, 5.95, 8.29], [9.7, 4.87, 6.96], [1.26, 12.26, 0.73], [2.77, 2.04, 11.23], [2.54, 7.23, 4.43], [10.37, 8.16, 6.93]]}}, "density": {"method": "The volume that VASP's r²SCAN gave after the learned potential's quench.", "known_error": "Against 31 measured amorphous metals it was 3% high on average, and its root-mean-square error in a change was 9%.", "g_per_cm3": 6.81}, "resistivity": {"method": "Calculated by the Kubo–Greenwood formula, in r²SCAN without spin, by our plane-wave PAW DFT code, at 500 eV on a shifted 3×3×3 mesh. The formula's delta function is broadened to a half-width of 0.1 eV at 1/e of its height. The conductivity is averaged over the axes. The structure is VASP's relaxed one, with no thermal motion, so the temperature enters only by the Fermi function. Spin–orbit coupling, localisation beyond the cell, and a real sample's impurities, voids and surfaces are left out.", "known_error": "It narrowly missed our bar on 93 measured amorphous metals with under 40% of Mn, Fe and Co. It was about 10% low on average, and the root-mean-square error of the logarithm was 26% (32% among films), against 53% for one constant. By a split made afterwards, the 71 that are based on transition metals give 21% against 28%, with 83% of clearly different pairs in the right order, where our bar is 85%. All ten that measure over 300 µΩ cm came out at 0.4 to 0.7 of that. Only one of the 93 held nitrogen, and none was a boride or phosphide of an early transition metal.", "at_300_k_microohm_cm": 166.0, "at_other_broadenings_microohm_cm": {"0.05 eV": 164.0, "0.2 eV": 168.0, "0.4 eV": 159.0}, "notes_on_the_results": {"cautions": ["Among the checked alloys that were calculated at 100 to 200 µΩ cm, one constant did as well as this method (22%), so a small difference from another such alloy may not be real."]}}, "density_of_states": {"method": "Our sums over the same levels, in r²SCAN without spin, by our plane-wave PAW DFT code, each broadened by exp(−x²/s²) with s = 0.15 eV, and counting both spins.", "known_error": "It wasn't checked against measurements. A measured Sommerfeld coefficient is larger than the bare one, by the electrons' coupling to vibrations and spins.", "at_the_fermi_level_per_ev_and_atom": 0.88}, "run_times": ["r²SCAN ground state and Kubo–Greenwood sums in our DFT code (97 atoms): 307 s on 16 vCPUs (AMD EPYC)."]}